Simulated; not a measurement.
{"formula": "Mg8Rh2Bi3", "space_group": "Cmmm", "property": "relaxed structure and formation energy", "method": {"name": "r²SCAN", "program": "our DFT code", "known_error": "On compounds other than oxides and halides in our tests, it missed measured formation enthalpies by 0.06 eV per atom and volumes by 1.6% on average. Its competing phases and elements may have used any of our builds. Put on one zero, their energies agreed within 0.13 meV per atom in nine of ten, but about one magnetic run in fifty ended in another state."}, "notes": ["A learned potential took the relaxation's first steps, and DFT finished it. No distortion of lower symmetry was looked for, except any that an order of spins or orbitals brings, so the crystal may be unstable against one.", "The values with spin–orbit coupling rest on a further run, with no atom moved. All the others leave it out. In our tests on six compounds, our DFT code and VASP differed by 0.01 eV per atom on average in the coupling's effect on the formation energy.", "The hull is built from a list of measured and predicted phases of these elements, in the same method. Most of those were relaxed by a learned potential and then loosely by DFT, which in a few left the potential's cell as it was.", "In our tests the cohesive energies of 22 transition metals missed by 0.4 eV per atom on average, and a compound carries its elements' errors in proportion.", "Without spin–orbit coupling, which lowers free atoms of Tl, Pb, Bi and Po, the cohesive energy is too high.", "The states at the Fermi level are averaged over about 0.1 eV.", "A label such as Mg1 counts that element's sites, in the structure's order.", "The formation energy is relative to hcp Mg, fcc Rh and rhombohedral Bi.", "Our list of phases has no other structure of this formula, so none was compared."], "structure": {"cell": {"a": 9.13, "b": 13.88, "c": 4.724}, "sites": [["Mg", "4i", 0, 0.1822, 0], ["Mg", "4i", 0, 0.3775, 0], ["Mg", "8q", 0.2128, 0.1483, 0.5], ["Rh", "4j", 0, 0.2878, 0.5], ["Bi", "2c", 0.5, 0, 0.5], ["Bi", "4g", 0.1773, 0, 0]], "relaxed_in": "r²SCAN", "before_relaxation": {"source": "a calculated one from the Alexandria database", "space_group": "Cmmm", "cell": {"a": 8.954, "b": 14.582, "c": 4.708}, "sites": [["Mg", "4i", 0, 0.1806, 0], ["Mg", "4i", 0, 0.3699, 0], ["Mg", "8q", 0.218, 0.1517, 0.5], ["Rh", "4j", 0, 0.2796, 0.5], ["Bi", "2c", 0.5, 0, 0.5], ["Bi", "4g", 0.1872, 0, 0]]}}, "values": {"formation_energy_eV_per_atom": -0.234, "energy_above_hull_meV_per_atom": 139, "cohesive_energy_eV_per_atom": 2.65, "band_gap_eV": 0.0, "states_at_fermi_level_per_eV_per_atom": 0.3, "unenhanced_sommerfeld_coefficient_mJ_per_K2_per_mol_of_atoms": 0.7, "density_g_per_cm3": 5.7, "volume_Å3_per_atom": 23.02, "magnetic_order": "none", "formation_energy_with_spin_orbit_eV_per_atom": -0.221, "band_gap_with_spin_orbit_eV": 0.0, "states_at_fermi_level_with_spin_orbit_per_eV_per_atom": 0.34, "dimensions_of_bonding": 3, "is_polar": false, "nearest_neighbours_Å": {"Mg–Rh": 2.67, "Mg–Mg": 2.71, "Mg–Bi": 2.91}, "neighbours": {"Mg1": "5 Mg (1 at 2.71 and 4 at 3.09 Å), 2 Rh at 2.78 Å and 2 Bi at 3.00 Å", "Mg2": "2 Rh at 2.67 Å, 6 Mg (1 at 2.71, 1 at 3.40 and 4 at 3.55 Å) and 4 Bi (2 at 2.91 and 2 at 3.40 Å)", "Mg3": "2 Rh at 2.74 and 2.77 Å, 5 Mg (1 at 2.90, 2 at 3.09 and 2 at 3.55 Å) and 3 Bi (2 at 3.15 and 1 at 3.33 Å)", "Rh": "8 Mg at 2.67 to 2.78 Å and 1 Bi at 2.95 Å", "Bi1": "8 Mg (4 at 2.91 and 4 at 3.33 Å) and 2 Rh at 2.95 Å", "Bi2": "8 Mg (2 at 3.00, 4 at 3.15 and 2 at 3.40 Å) and 1 Bi at 3.24 Å"}, "lowest_mixture_of_other_formulas": [{"formula": "Mg3Bi2", "space_group": "Ia-3", "share_of_atoms": 0.566, "formation_energy_eV_per_atom": -0.324, "structure_is_from": "the Materials Project"}, {"formula": "Mg2Rh", "space_group": "I4/mmm", "share_of_atoms": 0.38, "formation_energy_eV_per_atom": -0.429, "structure_is_from": "the Materials Project"}, {"formula": "Mg5Rh6Bi", "space_group": "Cmmm", "share_of_atoms": 0.054, "formation_energy_eV_per_atom": -0.489, "structure_is_from": "Alexandria"}], "energy_above_that_mixture_meV_per_atom": 139}, "notes_on_the_results": {"notes": ["No lower state came from starting with parallel or opposed spins."]}, "run_times": {"relaxation_and_ground_state": ["The learned potential PET-MAD, first guess at the structure, which DFT may not use (13 atoms): 22 s on 4 vCPUs (AMD EPYC).", "Our DFT code, r²SCAN single point, 7 runs (13 atoms): from 15 s (120 k-points, light settings) to 56 s (120 k-points, spin-polarised, light settings) on 4 vCPUs, summing to 3.0 min.", "Our DFT code, r²SCAN single point, 4 runs: from 12 s (13 atoms, 288 k-points) to 36 s (26 atoms, 60 k-points, spin-polarised, light settings) on 16 vCPUs, summing to 86 s.", "Our DFT code, r²SCAN relaxation, 2 runs (13 atoms): 11 s (120 k-points, 7 steps) and 12 s (288 k-points, 5 steps) on 16 vCPUs (AMD EPYC).", "Our DFT code, r²SCAN single point with band energies (13 atoms, 144 k-points, bands at 144 k-points): 18 s on 16 vCPUs (Intel Xeon).", "Our DFT code, r²SCAN single point with density of states (13 atoms, 90 k-points, 720-point k-mesh for the density of states): 11 s on 16 vCPUs (AMD EPYC).", "Our DFT code, r²SCAN+SOC single point with density of states (13 atoms, 90 k-points, 720-point k-mesh for the density of states): 96 s on 16 vCPUs (Intel Xeon).", "Together these used 76 vCPU-minutes."]}}